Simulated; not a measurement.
{"formula": "MoCrPt6", "space_group": "P4/mmm", "property": "magnetocrystalline anisotropy and orbital moments", "method": {"name": "r²SCAN with spin–orbit coupling, in the projected form, by second variation, summed by tetrahedra", "program": "dft", "known_error": "On 20 ferromagnetic metals in our tests, given their measured structures and orders, it had the measured easy direction for 16 and the anisotropy constant within a factor of two for 10, but another order can reverse its sign. r²SCAN has no unique form for spins that can tilt. On 60 random magnets with small cells, in the DFT code but with smearing, older PAW data and coarser k-meshes, the spin–orbit part in its multicollinear form, which we trust less, differed from the projected form's by a median of 21%, and had the other sign for 6. In the projected form, second variation came within 10% of self-consistent runs for 56 of the 58 of those that had both."}, "notes": ["With so heavy an element, second variation can be a third off a self-consistent result.", "The anisotropy is for 0 K, and includes the dipolar energy. We haven't tested the orbital moments against measurements.", "An element's sites are numbered as they come in the structure.", "The remaining notes are on the crystal's structure and ground state.", "r²SCAN puts the magnetic metals Cr, Fe and Co too low in energy beside many of their compounds, so one that has been made can seem unstable, most of all where that element is among its competing phases.", "r²SCAN can give a metal moments that are too large, or that the real one lacks, and can choose the wrong order."], "structure": {"cell": {"a": 3.919, "c": 7.868}, "sites": [["Mo", "1a", 0, 0, 0], ["Cr", "1b", 0, 0, 0.5], ["Pt", "1c", 0.5, 0.5, 0], ["Pt", "1d", 0.5, 0.5, 0.5], ["Pt", "4i", 0, 0.5, 0.2461]], "relaxed_in": "r²SCAN", "starting_structure": "a calculated one from the Alexandria database"}, "values": {"anisotropy_constant_MJ_per_m3": -2.61, "anisotropy_energy_meV_per_magnetic_atom": -2.0, "easy_plane_at_right_angles_to": "c", "direction_is_clear_of_the_k_point_error": true, "field_that_turns_it_out_of_the_plane_T": 15, "spin_magnetisation_T": 0.45, "orbital_moments_μB": {"spins along c": {"Mo": 0.033, "Cr": 0.065, "Pt1": -0.015, "Pt2": 0.055, "Pt3": -0.016}, "spins along [110]": {"Mo": 0.029, "Cr": 0.079, "Pt1": -0.016, "Pt2": 0.043, "Pt3": -0.017}}}, "ground_state": {"method": "r²SCAN", "program": "dft", "energy_above_hull_meV_per_atom": 25, "magnetic_order": "ferromagnetic"}, "notes_on_the_results": {"notes": ["Spin–orbit coupling is added to the collinear state by second variation. In r²SCAN the spin moments within atomic spheres are Mo 0.85, Cr 3.42, Pt3 0.03 μB. The magnetic atoms are taken to be those of Cr.", "The spins lie in the plane at right angles to c. Along c they cost 1.97 meV per magnetic atom more, so K = −2.61 MJ/m³, to within about 0.16 from the k-points and how they are summed.", "In meV per magnetic atom, the energy along [110] less that along c is made of −1.71 from spin–orbit coupling in second variation with smearing, −0.24 from removing the smearing and −0.02 from the dipolar fields between the atoms (without a sample's shape). Half the change in each element's spin–orbit energy is Mo −0.19, Cr +0.18, Pt −1.61. That splits what two elements cause together equally between them, and would add up to the first part if second order were exact.", "Orbital moments are means over a site's atoms, projected on orthogonalised (Löwdin) atomic orbitals, in second variation, and positive where parallel to the atom's spin.", "As a magnet it has no easy axis, and so no magnetic hardness.", "The dipolar part is summed over the spin density of the run without spin–orbit coupling. It leaves out each atom's field on itself, taking an atom to be all the points that lie nearest to it.", "In its projected form, r²SCAN sees the spin density only along the direction that is being tested, so a tilt of the spins away from that direction has no exchange field.", "The finest k-mesh has 11,664 points. The directions' energies are summed on it by tetrahedra, which have no smearing but converge more slowly with the k-mesh. The density, the spin and orbital moments and the elements' shares have a Gaussian smearing of 0.1 eV. The PAW data and the cutoff, of 627 eV, are the defaults of the DFT code."]}, "run_times": {"this_property": ["r²SCAN single point (8 atoms, 432 k-points, spin-polarised): 49 s on 4 vCPUs (Intel Xeon).", "NumPy and SciPy, dipolar sum over the spin density: 6 s on 4 vCPUs (Intel Xeon).", "r²SCAN single point with force-theorem magnetic anisotropy, continued from the converged state, 2 runs (8 atoms, 432 k-points, spin-polarised): 7.5 min (3,456-point k-mesh for the non-self-consistent bands) and 20 min (11,664-point k-mesh for the non-self-consistent bands) on 4 vCPUs (Intel Xeon).", "Together these used 1.9 vCPU-hours."]}}